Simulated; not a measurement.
{"formula": "La2HfO5", "space_group": "C2/c", "property": "refractive index and optical absorption", "method": {"name": "r²SCAN by independent particles, moved to HSE06's gap, without excitons, local fields, phonons or spin–orbit coupling", "program": "dft", "known_error": "In our tests on 54 crystals with direct gaps over 1.2 eV, it missed the refractive index measured below the gap by 3% on average, while Abbe numbers were about a quarter too high, and absorption near the edge was often only half the measured."}, "notes": ["r²SCAN misplaces the f levels of La, so the transitions from or to them are unreliable.", "The remaining notes are on the crystal's structure and ground state.", "The gap in r²SCAN is typically 20 to 30% too narrow, by our tests."], "caution": "The crystal's structure or ground state is in some doubt; see the notes after the results.", "values": {"refractive_index_at_long_wavelengths": 2.01, "electronic_permittivity": 4.04, "refractive_index_at_589_nm": 2.05, "refractive_index_at_589_nm_by_polarisation": {"nearly perpendicular to the ab plane": 2.02, "along b": 2.05, "at 5° from a": 2.06}, "birefringence_at_long_wavelengths": 0.033, "birefringence_at_589_nm": 0.037, "abbe_number": 40, "onset_of_direct_absorption_at_1_per_μm_eV": 5.28, "onset_above_band_gap_eV": 0.42, "onset_of_direct_absorption_at_10_per_μm_eV": 5.92, "direct_absorption_at_589_nm_per_μm": 0, "efficiency_of_an_ideal_solar_cell_0.5_μm_thick_by_direct_absorption_percent": 0.0}, "structure": {"cell": {"a": 11.718, "b": 5.624, "c": 7.889, "beta": 110.5}, "sites": [["La", "8f", 0.1712, 0.4739, 0.3325], ["Hf", "4a", 0, 0, 0], ["O", "4e", 0, 0.1319, 0.25], ["O", "8f", 0.1367, 0.2475, 1.0347], ["O", "8f", 0.1473, 0.2409, 0.6031]], "relaxed_in": "r²SCAN", "starting_structure": "a calculated one from the Materials Project"}, "ground_state": {"method": "r²SCAN", "program": "dft", "energy_above_hull_meV_per_atom": 49, "magnetic_order": "none"}, "notes_on_the_results": {"notes": ["Every transition is moved up by 1.07 eV, which makes the least direct gap 4.90 eV, as in HSE06. The band gap in HSE06 is 4.86 eV, and without phonons nothing is absorbed between the two.", "The transition across r²SCAN's least direct gap, at Γ, is weak: its Kane energy 2|p|²/m is 0.15 eV, as a mean over polarisations. The first transition at that point whose mean Kane energy is 1 eV or more lies 1.74 eV higher.", "Direct absorption that is under 1 per μm, but can still matter in a thick piece, begins at the least direct gap of 4.90 eV.", "Some polarisation reaches 1 per μm at 5.19 eV, and at 5.35 eV all of them do, a spread of 0.17 eV. The first polarisation lies at 33° from a and the last along b, 90° apart.", "Up to 12 eV, the mean ε₂, smoothed by 0.1 eV, has peaks of 5.7 at 8.4 eV and 5.9 at 10.2 eV.", "The onsets share the error of HSE06's gap. In our tests on crystals other than halides to which it gave 4 to 6 eV, HSE06 missed 14 measured band gaps by 0.4 eV on average, nearly always too narrow, and 28 edges of absorption by as much, either way.", "The remaining notes are on the crystal's structure and ground state.", "The crystal's relaxation moved far from the starting structure.", "Another structure of this formula, one from the Materials Project in space group Pnma, lies 22 meV per atom below the crystal."]}, "run_times": {"this_property": ["HSE06 single point with band energies (16 atoms, 30 k-points, bands at 6 k-points): 20 s on 16 vCPUs (AMD EPYC).", "r²SCAN single point with independent-particle optics (16 atoms, 72 k-points, 36-point k-mesh for the optics, 188 bands, k·p interpolation between the k-points): 1.7 min on 4 vCPUs (AMD EPYC).", "r²SCAN single point with independent-particle optics (16 atoms, 72 k-points, 1 k-point for the optics, 87 empty bands): 30 s on 4 vCPUs (AMD EPYC).", "Together these used 14 vCPU-minutes."]}}